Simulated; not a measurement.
{"formula": "Ca2Ga3Sn", "space_group": "Cm", "property": "electric field gradients and quadrupole couplings", "method": {"name": "r²SCAN", "program": "dft", "known_error": "In our tests on 74 crystals, 83 quadrupole couplings of various elements lay typically 10% from the measured ones, and within 25% four times in five, though small ones can be far off."}, "notes": ["The gradients are for atoms at rest. Vzz is the tensor's principal value of largest size. A coupling is the size of eQVzz/h, for the isotope's tabulated quadrupole moment Q (Stone, IAEA, INDC(NDS)-0833, 2021). A site's number counts its element's sites in the structure's order.", "Spin–orbit coupling is left out, which can move the gradients at and beside Sn. In our tests it moved some heavy elements' by next to nothing, and Bi's in Bi₂Se₃ by over half."], "caution": "Some of these results are doubtful; see the notes after them.", "values": {"sites": {"Ca1": {"Vzz_1e21_V_per_m2": 0.16, "asymmetry": 0.02, "isotope": "43Ca", "quadrupole_coupling_size_MHz": 0.157, "highest_NQR_line_MHz": 0.034}, "Ca2": {"Vzz_1e21_V_per_m2": -0.77, "asymmetry": 0.73, "isotope": "43Ca", "quadrupole_coupling_size_MHz": 0.764, "highest_NQR_line_MHz": 0.154}, "Ga1": {"Vzz_1e21_V_per_m2": 5.04, "asymmetry": 0.15, "Vzz_axis": "at 63° to its shortest bond (to Ga)", "isotope": "69Ga", "quadrupole_coupling_size_MHz": 20.8, "highest_NQR_line_MHz": 10.5}, "Ga2": {"Vzz_1e21_V_per_m2": -3.34, "asymmetry": 0.73, "Vzz_axis": "along c (towards a neighbouring Ga)", "isotope": "69Ga", "quadrupole_coupling_size_MHz": 13.8, "highest_NQR_line_MHz": 7.49}, "Ga3": {"Vzz_1e21_V_per_m2": -3.62, "asymmetry": 0.92, "Vzz_axis": "along b", "isotope": "69Ga", "quadrupole_coupling_size_MHz": 15.0, "highest_NQR_line_MHz": 8.47}, "Sn": {"Vzz_1e21_V_per_m2": 7.48, "asymmetry": 0.41}}}, "structure": {"cell": {"a": 11.203, "b": 4.461, "c": 7.269, "beta": 130.9}, "sites": [["Ca", "2a", 0, 0, 0], ["Ca", "2a", 0.1193, 0, 0.621], ["Ga", "2a", 0.3877, 0, 0.2057], ["Ga", "2a", 0.4208, 0, 0.6039], ["Ga", "2a", 0.7227, 0, 0.0247], ["Sn", "2a", 0.7226, 0, 0.4172]], "relaxed_in": "r²SCAN", "starting_structure": "a calculated one from the Alexandria database"}, "ground_state": {"method": "r²SCAN", "program": "dft", "energy_above_hull_meV_per_atom": 74, "magnetic_order": "none"}, "notes_on_the_results": {"notes": ["By Löwdin's projections, Ga1's p orbital along the axis of Vzz holds 0.69 electrons, and the two across it 0.79 each on average; Ga2's p orbital along the axis of Vzz holds 0.81 electrons, and the two across it 0.73 each on average; Ga3's p orbital along the axis of Vzz holds 0.80 electrons, and the two across it 0.74 each on average. These counts move charge from anions to cations, so they compare only between sites with like neighbours, and to about 0.03 electron. In our tests an imbalance of under 0.2 electron followed the gradient poorly.", "At Ca1, Ca2 and Sn, a coarser mesh of k-points may change the gradient by up to a quarter, or by 0.04 × 10²¹ V/m² where it is small.", "Where the asymmetry is near 1, Vzz's sign and axis say little."]}, "run_times": {"this_property": ["r²SCAN single point with electric field gradients, 2 runs (6 atoms): 18 s (1,440 k-points) and 34 s (2,880 k-points) on 16 vCPUs (AMD EPYC).", "r²SCAN single point (6 atoms, 672 k-points): 43 s on 4 vCPUs (AMD EPYC).", "Together these used 17 vCPU-minutes."]}}